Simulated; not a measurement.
{"formula": "Bi2O(SO4)2", "space_group": "P-1", "property": "electric field gradients and quadrupole couplings", "method": {"name": "r²SCAN", "program": "dft", "known_error": "In our tests on 74 crystals, 83 quadrupole couplings of various elements lay typically 10% from the measured ones, and within 25% four times in five, though small ones can be far off."}, "notes": ["The gradients are for atoms at rest. Vzz is the tensor's principal value of largest size. A coupling is the size of eQVzz/h, for the isotope's tabulated quadrupole moment Q (Stone, IAEA, INDC(NDS)-0833, 2021, and for Bi arXiv:2503.19488). A site's number counts its element's sites in the structure's order. The gradients are calculated with harder PAW data than usual, which can change the gradients at elements other than Bi by about a tenth.", "Spin–orbit coupling is left out, which can move the gradients at and beside Bi. In our tests it moved some heavy elements' by next to nothing, and Bi's in Bi₂Se₃ by over half.", "The remaining notes are on the crystal's structure and ground state.", "With spin–orbit coupling a gap in r²SCAN is usually too narrow, so it needn't be nearer the real one than the gap without."], "caution": "Some of these results are doubtful; see the notes after them.", "values": {"sites": {"Bi1": {"Vzz_1e21_V_per_m2": -11.8, "asymmetry": 0.77, "Vzz_axis": "towards a neighbouring O", "isotope": "209Bi", "quadrupole_coupling_size_MHz": 120, "highest_NQR_line_MHz": 19.0}, "Bi2": {"Vzz_1e21_V_per_m2": -47.0, "asymmetry": 0.91, "Vzz_axis": "towards a neighbouring O", "isotope": "209Bi", "quadrupole_coupling_size_MHz": 480, "highest_NQR_line_MHz": 74.4}, "Bi3": {"Vzz_1e21_V_per_m2": -61.6, "asymmetry": 0.37, "Vzz_axis": "at 22° to its shortest bond (to O)", "isotope": "209Bi", "quadrupole_coupling_size_MHz": 629, "highest_NQR_line_MHz": 104}, "Bi4": {"Vzz_1e21_V_per_m2": -68.3, "asymmetry": 0.44, "Vzz_axis": "at 32° to its shortest bond (to O)", "isotope": "209Bi", "quadrupole_coupling_size_MHz": 697, "highest_NQR_line_MHz": 114}, "Bi5": {"Vzz_1e21_V_per_m2": -79.2, "asymmetry": 0.17, "Vzz_axis": "towards a neighbouring O", "isotope": "209Bi", "quadrupole_coupling_size_MHz": 808, "highest_NQR_line_MHz": 134}, "Bi6": {"Vzz_1e21_V_per_m2": -70.6, "asymmetry": 0.05, "Vzz_axis": "towards a neighbouring O", "isotope": "209Bi", "quadrupole_coupling_size_MHz": 720, "highest_NQR_line_MHz": 120}, "S1": {"Vzz_1e21_V_per_m2": -2.77, "asymmetry": 0.56, "isotope": "33S", "quadrupole_coupling_size_MHz": 4.65, "highest_NQR_line_MHz": 2.44}, "S2": {"Vzz_1e21_V_per_m2": 3.03, "asymmetry": 0.56, "isotope": "33S", "quadrupole_coupling_size_MHz": 5.08, "highest_NQR_line_MHz": 2.67}, "S3": {"Vzz_1e21_V_per_m2": -1.66, "asymmetry": 0.99, "isotope": "33S", "quadrupole_coupling_size_MHz": 2.78, "highest_NQR_line_MHz": 1.6}, "S4": {"Vzz_1e21_V_per_m2": 1.83, "asymmetry": 0.93, "isotope": "33S", "quadrupole_coupling_size_MHz": 3.07, "highest_NQR_line_MHz": 1.74}, "S5": {"Vzz_1e21_V_per_m2": 2.67, "asymmetry": 0.84, "isotope": "33S", "quadrupole_coupling_size_MHz": 4.48, "highest_NQR_line_MHz": 2.49}, "S6": {"Vzz_1e21_V_per_m2": -1.97, "asymmetry": 0.86, "isotope": "33S", "quadrupole_coupling_size_MHz": 3.31, "highest_NQR_line_MHz": 1.85}, "O1": {"Vzz_1e21_V_per_m2": 14.5, "asymmetry": 0.11, "isotope": "17O", "quadrupole_coupling_size_MHz": 8.96, "highest_NQR_line_MHz": 2.68}, "O2": {"Vzz_1e21_V_per_m2": 13.4, "asymmetry": 0.11, "isotope": "17O", "quadrupole_coupling_size_MHz": 8.3, "highest_NQR_line_MHz": 2.48}, "O3": {"Vzz_1e21_V_per_m2": 13.4, "asymmetry": 0.18, "isotope": "17O", "quadrupole_coupling_size_MHz": 8.32, "highest_NQR_line_MHz": 2.48}, "O4": {"Vzz_1e21_V_per_m2": 13.3, "asymmetry": 0.27, "isotope": "17O", "quadrupole_coupling_size_MHz": 8.24, "highest_NQR_line_MHz": 2.44}, "O5": {"Vzz_1e21_V_per_m2": 14.2, "asymmetry": 0.23, "isotope": "17O", "quadrupole_coupling_size_MHz": 8.77, "highest_NQR_line_MHz": 2.61}, "O6": {"Vzz_1e21_V_per_m2": 12.8, "asymmetry": 0.18, "isotope": "17O", "quadrupole_coupling_size_MHz": 7.95, "highest_NQR_line_MHz": 2.37}, "O7": {"Vzz_1e21_V_per_m2": 13.3, "asymmetry": 0.24, "isotope": "17O", "quadrupole_coupling_size_MHz": 8.23, "highest_NQR_line_MHz": 2.44}, "O8": {"Vzz_1e21_V_per_m2": 14.2, "asymmetry": 0.15, "isotope": "17O", "quadrupole_coupling_size_MHz": 8.8, "highest_NQR_line_MHz": 2.63}, "O9": {"Vzz_1e21_V_per_m2": 13.7, "asymmetry": 0.24, "isotope": "17O", "quadrupole_coupling_size_MHz": 8.49, "highest_NQR_line_MHz": 2.52}, "O10": {"Vzz_1e21_V_per_m2": -8.61, "asymmetry": 0.26, "isotope": "17O", "quadrupole_coupling_size_MHz": 5.33, "highest_NQR_line_MHz": 1.58}, "O11": {"Vzz_1e21_V_per_m2": 15.1, "asymmetry": 0.09, "isotope": "17O", "quadrupole_coupling_size_MHz": 9.33, "highest_NQR_line_MHz": 2.8}, "O12": {"Vzz_1e21_V_per_m2": 13.0, "asymmetry": 0.14, "isotope": "17O", "quadrupole_coupling_size_MHz": 8.02, "highest_NQR_line_MHz": 2.4}, "O13": {"Vzz_1e21_V_per_m2": 13.8, "asymmetry": 0.36, "isotope": "17O", "quadrupole_coupling_size_MHz": 8.54, "highest_NQR_line_MHz": 2.5}, "O14": {"Vzz_1e21_V_per_m2": -9.26, "asymmetry": 0.51, "isotope": "17O", "quadrupole_coupling_size_MHz": 5.73, "highest_NQR_line_MHz": 1.64}, "O15": {"Vzz_1e21_V_per_m2": -8.81, "asymmetry": 0.53, "isotope": "17O", "quadrupole_coupling_size_MHz": 5.46, "highest_NQR_line_MHz": 1.56}, "O16": {"Vzz_1e21_V_per_m2": 13.8, "asymmetry": 0.38, "isotope": "17O", "quadrupole_coupling_size_MHz": 8.53, "highest_NQR_line_MHz": 2.49}, "O17": {"Vzz_1e21_V_per_m2": 13.3, "asymmetry": 0.26, "isotope": "17O", "quadrupole_coupling_size_MHz": 8.22, "highest_NQR_line_MHz": 2.43}, "O18": {"Vzz_1e21_V_per_m2": 13.6, "asymmetry": 0.32, "isotope": "17O", "quadrupole_coupling_size_MHz": 8.42, "highest_NQR_line_MHz": 2.48}, "O19": {"Vzz_1e21_V_per_m2": 12.7, "asymmetry": 0.22, "isotope": "17O", "quadrupole_coupling_size_MHz": 7.88, "highest_NQR_line_MHz": 2.34}, "O20": {"Vzz_1e21_V_per_m2": 13.4, "asymmetry": 0.31, "isotope": "17O", "quadrupole_coupling_size_MHz": 8.31, "highest_NQR_line_MHz": 2.45}, "O21": {"Vzz_1e21_V_per_m2": 13.5, "asymmetry": 0.38, "isotope": "17O", "quadrupole_coupling_size_MHz": 8.35, "highest_NQR_line_MHz": 2.44}, "O22": {"Vzz_1e21_V_per_m2": 14.2, "asymmetry": 0.09, "isotope": "17O", "quadrupole_coupling_size_MHz": 8.79, "highest_NQR_line_MHz": 2.63}, "O23": {"Vzz_1e21_V_per_m2": 12.9, "asymmetry": 0.12, "isotope": "17O", "quadrupole_coupling_size_MHz": 7.99, "highest_NQR_line_MHz": 2.39}, "O24": {"Vzz_1e21_V_per_m2": 13.3, "asymmetry": 0.25, "isotope": "17O", "quadrupole_coupling_size_MHz": 8.24, "highest_NQR_line_MHz": 2.44}, "O25": {"Vzz_1e21_V_per_m2": 14.1, "asymmetry": 0.11, "isotope": "17O", "quadrupole_coupling_size_MHz": 8.71, "highest_NQR_line_MHz": 2.61}, "O26": {"Vzz_1e21_V_per_m2": 14.1, "asymmetry": 0.13, "isotope": "17O", "quadrupole_coupling_size_MHz": 8.71, "highest_NQR_line_MHz": 2.6}, "O27": {"Vzz_1e21_V_per_m2": 14.3, "asymmetry": 0.14, "isotope": "17O", "quadrupole_coupling_size_MHz": 8.85, "highest_NQR_line_MHz": 2.64}}}, "structure": {"cell": {"a": 6.752, "b": 11.268, "c": 14.283, "alpha": 79.68, "beta": 88.19, "gamma": 89.53}, "sites": [["Bi", "2i", 0.1561, 0.0062, 0.3629], ["Bi", "2i", 0.1679, 0.4571, 0.8447], ["Bi", "2i", 0.2242, 0.1359, 0.8696], ["Bi", "2i", 0.2493, 0.3676, 0.6217], ["Bi", "2i", 0.321, 0.2688, 0.0888], ["Bi", "2i", 0.3195, 0.7034, 0.6257], ["S", "2i", 0.1844, 0.8133, 0.8141], ["S", "2i", 0.2005, 0.314, 0.3298], ["S", "2i", 0.2562, 0.6675, 0.401], ["S", "2i", 0.263, 0.9462, 0.1152], ["S", "2i", 0.3176, 0.5728, 0.0793], ["S", "2i", 0.3354, 0.0822, 0.5839], ["O", "2i", 0.0215, 0.7765, 0.8841], ["O", "2i", 0.0411, 0.2915, 0.404], ["O", "2i", 0.0951, 0.5971, 0.3708], ["O", "2i", 0.1068, 0.8897, 0.0689], ["O", "2i", 0.1071, 0.8706, 0.7199], ["O", "2i", 0.1293, 0.3758, 0.2386], ["O", "2i", 0.1633, 0.6255, 0.1334], ["O", "2i", 0.1832, 0.7876, 0.4147], ["O", "2i", 0.1959, 0.0097, 0.5352], ["O", "2i", 0.1947, 0.3043, 0.7694], ["O", "2i", 0.1811, 0.9776, 0.206], ["O", "2i", 0.2153, 0.1269, 0.6594], ["O", "2i", 0.2266, 0.4677, 0.042], ["O", "2i", 0.2326, 0.2783, 0.9486], ["O", "2i", 0.2533, 0.5237, 0.6871], ["O", "2i", 0.2906, 0.1943, 0.3148], ["O", "2i", 0.2959, 0.703, 0.7941], ["O", "2i", 0.3245, 0.06, 0.0509], ["O", "2i", 0.3233, 0.8918, 0.8497], ["O", "2i", 0.327, 0.6018, 0.4952], ["O", "2i", 0.3646, 0.3808, 0.3634], ["O", "2i", 0.3842, 0.6607, 0.9955], ["O", "2i", 0.4159, 0.1832, 0.5157], ["O", "2i", 0.4225, 0.6781, 0.3308], ["O", "2i", 0.4301, 0.8624, 0.135], ["O", "2i", 0.4826, 0.5243, 0.1399], ["O", "2i", 0.4943, 1.0007, 0.6275]], "relaxed_in": "r²SCAN", "starting_structure": "a measured one from the Crystallography Open Database"}, "ground_state": {"method": "r²SCAN", "program": "dft", "energy_above_hull_meV_per_atom": 0, "magnetic_order": "none"}, "notes_on_the_results": {"notes": ["By Löwdin's projections, Bi4's p orbital along the axis of Vzz holds 0.62 electrons, and the two across it 0.45 each on average; Bi5's p orbital along the axis of Vzz holds 0.59 electrons, and the two across it 0.43 each on average; Bi6's p orbital along the axis of Vzz holds 0.58 electrons, and the two across it 0.44 each on average. These counts move charge from anions to cations, so they compare only between sites with like neighbours, and to about 0.03 electron. In our tests an imbalance of under 0.2 electron followed the gradient poorly.", "Where the asymmetry is near 1, Vzz's sign and axis say little.", "The remaining notes are on the crystal's structure and ground state.", "The ground state's band edges weren't searched for again with spin–orbit coupling, so its gap with that may be too wide.", "Without spin–orbit coupling, a wide gap in r²SCAN of an oxide of Bi is typically within about 10% of the measured edge of absorption."]}, "run_times": {"this_property": ["r²SCAN single point with electric field gradients (78 atoms, 48 k-points, 800 eV cutoff): 5.6 min on 16 vCPUs (Intel Xeon).", "r²SCAN single point (78 atoms, 48 k-points): 88 s on 16 vCPUs (AMD EPYC).", "Together these used 1.9 vCPU-hours."]}}